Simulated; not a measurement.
{"formula": "Nb8In", "space_group": "I4/mmm", "property": "electric field gradients and quadrupole couplings", "method": {"name": "r²SCAN", "program": "dft", "known_error": "In our tests on 74 crystals, 83 quadrupole couplings of various elements lay typically 10% from the measured ones, and within 25% four times in five, though small ones can be far off."}, "notes": ["The gradients are for atoms at rest. Vzz is the tensor's principal value of largest size. A coupling is the size of eQVzz/h, for the isotope's tabulated quadrupole moment Q (Stone, IAEA, INDC(NDS)-0833, 2021). A site's number counts its element's sites in the structure's order.", "Spin–orbit coupling is left out, which can move the gradients at and beside In. In our tests it moved some heavy elements' by next to nothing, and Bi's in Bi₂Se₃ by over half."], "caution": "Some of these results are doubtful; see the notes after them.", "values": {"sites": {"Nb1": {"Vzz_1e21_V_per_m2": 2.18, "asymmetry": 0.79, "isotope": "93Nb", "quadrupole_coupling_size_MHz": 16.9, "highest_NQR_line_MHz": 2.66}, "Nb2": {"Vzz_1e21_V_per_m2": 3.66, "asymmetry": 0.1, "isotope": "93Nb", "quadrupole_coupling_size_MHz": 28.3, "highest_NQR_line_MHz": 4.72}, "In": {"Vzz_1e21_V_per_m2": 2.21, "asymmetry": 0.0, "Vzz_axis": "along c", "isotope": "115In", "quadrupole_coupling_size_MHz": 41.3, "highest_NQR_line_MHz": 6.88}}}, "structure": {"cell": {"a": 9.907, "c": 3.383}, "sites": [["Nb", "8h", 0.329, 0.329, 0], ["Nb", "8i", 0.3344, 0, 0], ["In", "2a", 0, 0, 0]], "relaxed_in": "r²SCAN", "starting_structure": "a calculated one from the Alexandria database"}, "ground_state": {"method": "r²SCAN", "program": "dft", "energy_above_hull_meV_per_atom": 27, "magnetic_order": "none"}, "notes_on_the_results": {"notes": ["At In, a coarser mesh of k-points changes the gradient by 5%.", "By Löwdin's projections, In's p orbital along the axis of Vzz holds 0.79 electrons, and the two across it 0.87 each on average. These counts move charge from anions to cations, so they compare only between sites with like neighbours, and to about 0.03 electron. In our tests an imbalance of under 0.2 electron followed the gradient poorly.", "At Nb1 and Nb2, a coarser mesh of k-points may change the gradient by up to a quarter, or by 0.04 × 10²¹ V/m² where it is small."]}, "run_times": {"this_property": ["r²SCAN single point with electric field gradients (9 atoms, 2,592 k-points): 15 s on 16 vCPUs (AMD EPYC).", "r²SCAN single point with electric field gradients (9 atoms, 1,280 k-points): 17 s on 4 vCPUs (AMD EPYC).", "r²SCAN single point (9 atoms, 648 k-points): 20 s on 4 vCPUs (AMD EPYC).", "Together these used 6.5 vCPU-minutes."]}}